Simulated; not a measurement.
{"formula": "Gd2CrSbO7", "space_group": "Imma", "property": "band gap", "method": {"name": "HSE06, without phonons or spin–orbit coupling, but for the values that name the coupling", "program": "dft", "known_error": "In our tests on 44 magnetic insulators of 3d metals, HSE06 missed the measured gap, mostly an edge of absorption, by 0.7 eV on average, and was usually too wide."}, "notes": ["The least direct gap is taken within one spin.", "Excitations within a partly filled d shell can absorb light far below this gap.", "That is with the moments along c, and is only an estimate, since a magnet's band edges may be other states in the two methods.", "Coordinates of k are in the reciprocal axes of the conventional cell.", "The remaining notes are on the crystal's structure and ground state.", "r²SCAN+U can choose the wrong magnetic order, or give one to a crystal that really has none."], "caution": "The crystal's structure or ground state is in some doubt; see the notes after the results.", "structure": {"cell": {"a": 7.253, "b": 7.309, "c": 10.237}, "sites": [["Gd", "4a", 0, 0, 0], ["Gd", "4c", 0.25, 0.25, 0.25], ["Cr", "4d", 0.25, 0.25, 0.75], ["Sb", "4b", 0, 0, 0.5], ["O", "4e", 0, 0.25, 0.1275], ["O", "4e", 0, 0.25, 0.4214], ["O", "4e", 0, 0.25, 0.8367], ["O", "16j", 0.2018, 0.0405, 0.6258]], "relaxed_in": "r²SCAN+U (U = 1 eV on Cr)", "starting_structure": "a calculated one from the Materials Project"}, "values": {"band_gap_eV": 3.34, "gap_type": "indirect", "valence_top_at": "zone-boundary point k = (0, 0, 1)", "conduction_bottom_at": "Γ", "least_direct_gap_eV": 3.9, "least_direct_gap_at": "Γ", "band_gap_with_spin_orbit_eV": 3.34, "sizes_of_the_largest_moments_within_atomic_spheres_μB": {"Gd": 6.86, "Cr": 2.51}}, "ground_state": {"method": "r²SCAN+U", "program": "dft", "energy_above_hull_meV_per_atom": 0, "band_gap_eV": 2.07, "band_gap_with_spin_orbit_eV": 2.07, "magnetic_order": "ferrimagnetic", "kind_of_order_is_decided_in_this_method": false}, "notes_on_the_results": {"notes": ["Both edges belong to the majority spin.", "Spin–orbit coupling doesn't change the gap in r²SCAN+U on this structure, and so is taken not to change HSE06's.", "The remaining notes are on the crystal's structure and ground state.", "The magnetic order is undecided, since the lowest states are too close to rank with confidence."]}, "run_times": {"this_property": ["HSE06 single point with band energies (22 atoms, 3×3×3 k-mesh, bands at 5 k-points, spin-polarised): 47 s on 16 vCPUs (Intel Xeon)."]}}